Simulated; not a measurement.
{"formula": "MgZr6Zn5", "space_group": "Immm", "property": "plasma frequency and Fermi velocity", "method": {"name": "r²SCAN", "program": "The DFT code and BoltzTraP2 26.3.1", "known_error": "In our tests on 28 metals, its plasma frequencies missed the measured ones by 13% in the median and were mostly too high, most of all in the magnets Fe and FeSn, at 1.7 and 2.6 times the measured."}, "notes": ["BoltzTraP2 interpolated the bands from 2800 irreducible k-points. The sums over the Fermi surface are at 300 K, without spin–orbit coupling. The plasma frequency is Drude's, unscreened. All electrons are taken to have one mean free path λ, which isn't calculated. Correlations that make electrons heavier are left out."], "values": {"plasma_frequency_eV": 1.9, "rms_fermi_velocity_1e5_m_per_s": 3.55, "resistivity_times_mean_free_path_1e-16_ohm_m2": 50.9, "lowest_plasma_frequency_eV": 1.73, "highest_plasma_frequency_eV": 2.01, "resistivity_times_mean_free_path_along_best_axis_1e-16_ohm_m2": 45.9, "resistivity_times_mean_free_path_along_worst_axis_1e-16_ohm_m2": 61.0}, "structure": {"cell": {"a": 4.73, "b": 6.727, "c": 14.216}, "sites": [["Mg", "2a", 0, 0, 0], ["Zr", "4h", 0, 0.2394, 0.5], ["Zr", "8l", 0, 0.2546, 0.1707], ["Zn", "2d", 0.5, 0, 0.5], ["Zn", "4i", 0, 0, 0.333], ["Zn", "4j", 0.5, 0, 0.1584]], "relaxed_in": "r²SCAN", "starting_structure": "a calculated one from the Alexandria database"}, "ground_state": {"method": "r²SCAN", "program": "dft", "energy_above_hull_meV_per_atom": 28, "magnetic_order": "none"}, "notes_on_the_results": {"notes": ["The plasma frequency is 2.01 eV along b, 1.95 along a and 1.73 along c, with a root mean square of 1.90. On their own k-mesh, these sums have 0.21 states per eV and atom at the Fermi level.", "The resistivity times λ is 45.9 × 10⁻¹⁶ Ω m² along b, 48.3 along a and 61.0 along c, with a harmonic mean of 50.9."]}, "run_times": {"this_property": ["r²SCAN single point with band energies, 10 runs (12 atoms, 192 k-points): from 9 s (bands at 65 k-points) to 58 s (bands at 1,400 k-points) on 16 vCPUs (AMD EPYC), summing to 4.6 min.", "BoltzTraP2, band interpolation and Boltzmann transport, 5 runs (12 atoms, 8 bands): from 2 s (65 irreducible k-points) to 51 s (2,800 irreducible k-points) on 4 vCPUs (AMD EPYC), summing to 68 s.", "Together these used 79 vCPU-minutes."]}}